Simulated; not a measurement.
{"formula": "Ca3Cu6Ga2", "space_group": "Im-3m", "property": "relaxed structure and formation energy", "method": {"name": "r²SCAN", "program": "dft", "known_error": "On alloys and other crystals with few anions or none in our tests, it missed measured formation enthalpies by 0.05 eV per atom and volumes by 1.5% on average. Its competing phases and elements may have used any of our builds. Put on one zero, their energies agreed within 0.13 meV per atom in nine of ten, but about one magnetic run in fifty ended in another state."}, "notes": ["A learned potential took the relaxation's first steps, and DFT finished it. No distortion of lower symmetry was looked for, except any that an order of spins or orbitals brings, so the crystal may be unstable against one.", "The hull is built from a list of measured and predicted phases of these elements, in the same method. Most of those were relaxed by a learned potential and then loosely by DFT, which in a few left the potential's cell as it was.", "In our tests the cohesive energies of 22 transition metals missed by 0.4 eV per atom on average, and a compound carries its elements' errors in proportion.", "The states at the Fermi level are averaged over about 0.1 eV.", "The formation energy is relative to fcc Ca, fcc Cu and α-Ga.", "Our list of phases has no other structure of this formula, so none was compared."], "values": {"formation_energy_eV_per_atom": -0.214, "energy_above_hull_meV_per_atom": 54, "cohesive_energy_eV_per_atom": 3.42, "band_gap_eV": 0.0, "states_at_fermi_level_per_eV_per_atom": 0.57, "unenhanced_sommerfeld_coefficient_mJ_per_K2_per_mol_of_atoms": 1.35, "density_g_per_cm3": 5.53, "volume_Å3_per_atom": 17.48, "magnetic_order": "none", "list_of_orders": [{"order": "parallel spins", "energy_meV_per_magnetic_atom": -5.0}, {"order": "no moments", "energy_meV_per_magnetic_atom": 0}], "dimensions_of_bonding": 3, "is_polar": false, "nearest_neighbours_Å": {"Cu–Ga": 2.51, "Ca–Cu": 2.94}, "neighbours": {"Ca": "8 Cu (4 at 2.94 and 4 at 3.04 Å), 4 Ga at 3.26 Å and 5 Ca (4 at 3.75 and 1 at 3.86 Å)", "Cu": "2 Ga at 2.51 Å, 6 Cu (4 at 2.65 and 2 at 3.14 Å) and 4 Ca (2 at 2.94 and 2 at 3.04 Å)", "Ga": "6 Cu at 2.51 Å and 6 Ca at 3.26 Å [icosahedron]"}, "lowest_mixture_of_other_formulas": [{"formula": "CaCu5", "space_group": "P6/mmm", "share_of_atoms": 0.364, "formation_energy_eV_per_atom": -0.115, "structure_is_from": "the Materials Project"}, {"formula": "CaCuGa", "space_group": "Imm2", "share_of_atoms": 0.364, "formation_energy_eV_per_atom": -0.389, "structure_is_by_analogy": true}, {"formula": "Ca3Cu4Ga2", "space_group": "C2/m", "share_of_atoms": 0.273, "formation_energy_eV_per_atom": -0.309, "structure_is_from": "OQMD"}], "energy_above_that_mixture_meV_per_atom": 54}, "structure": {"cell": {"a": 9.163}, "sites": [["Ca", "12e", 0.2894, 0, 0], ["Cu", "24h", 0, 0.3289, 0.3289], ["Ga", "8c", 0.25, 0.25, 0.25]], "relaxed_in": "r²SCAN", "before_relaxation": {"source": "a calculated one from the Alexandria database", "space_group": "Im-3m", "cell": {"a": 9.25}, "sites": [["Ca", "12e", 0.2864, 0, 0], ["Cu", "24h", 0, 0.3305, 0.3305], ["Ga", "8c", 0.25, 0.25, 0.25]]}}, "notes_on_the_results": {"notes": ["No state is clearly lower than this one, of those found from eight collinear starts. The list's distances and energies, per magnetic atom, are from rougher runs with fewer k-points, on the structure relaxed from parallel spins. With the two compared states relaxed and with the full k-points, the lowest of them lies 1.1 meV per magnetic atom below this state, which is too little to count. The atoms that count as magnetic here are half of the Ca and all of the Ga."]}, "run_times": {"relaxation_and_ground_state": ["The learned potential PET-MAD, first guess at the structure, which DFT may not use (22 atoms): 12 s on 4 vCPUs (AMD EPYC).", "r²SCAN single point, 7 runs (22 atoms): from 21 s (5×5×5 k-mesh, light settings) to 64 s (5×5×5 k-mesh, spin-polarised, light settings) on 4 vCPUs (Intel Xeon), summing to 4.7 min.", "r²SCAN single point, 8 runs: from 11 s (22 atoms, 7×7×7 k-mesh) to 4.0 min (44 atoms, 128 k-points, spin-polarised) on 16 vCPUs (Intel Xeon), summing to 14 min.", "r²SCAN relaxation, 2 runs (22 atoms, 5×5×5 k-mesh, spin-polarised, 5 steps): 30 s each on 16 vCPUs.", "r²SCAN single point with band energies (22 atoms, 5×5×5 k-mesh, bands at 39 k-points): 23 s on 16 vCPUs (Intel Xeon).", "Together these used 4.4 vCPU-hours."]}}